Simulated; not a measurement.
{"formula": "MnRh2Se4", "space_group": "Fd-3m", "property": "electric field gradients and quadrupole couplings", "method": {"name": "r²SCAN", "program": "dft", "known_error": "In our tests on 74 crystals, none a known magnet or with a U, 83 quadrupole couplings lay typically 10% from the measured ones, but small ones can be far off, and in four salts with nearly degenerate d orbitals Fe's Mössbauer splittings were mostly 1.6 to 3 times too large."}, "notes": ["The gradients are for atoms at rest. Vzz is the tensor's principal value of largest size.", "The gradients are those of the magnetic state, whose order, uneven filling of the orbitals or slight distortion can give a site a gradient or an asymmetry that the structure's symmetry forbids. Where it makes a site's atoms differ, the largest is given.", "The remaining notes are on the crystal's structure and ground state.", "r²SCAN can choose the wrong magnetic order, or give one to a crystal that really has none."], "caution": "The crystal's structure or ground state is in some doubt; see the notes after the results.", "structure": {"origin_choice": 2, "cell": {"a": 10.517}, "sites": [["Mn", "8a", 0.125, 0.125, 0.125], ["Rh", "16d", 0.5, 0.5, 0.5], ["Se", "32e", 0.2632, 0.2632, 0.2632]], "relaxed_in": "r²SCAN", "starting_structure": "a calculated one from the Alexandria database"}, "values": {"sites": {"Mn": {"Vzz_1e21_V_per_m2": 0.0}, "Rh": {"Vzz_1e21_V_per_m2": -3.72, "asymmetry": 0.0, "Vzz_axis": "along ⟨111⟩"}, "Se": {"Vzz_1e21_V_per_m2": -1.5, "asymmetry": 0.0}}}, "ground_state": {"method": "r²SCAN", "program": "dft", "energy_above_hull_meV_per_atom": 0, "magnetic_order": "antiferromagnetic"}, "notes_on_the_results": {"notes": ["Among the atoms of Rh, Vzz lies along 4 different directions.", "By Löwdin's projections, Rh's d orbitals hold 8.14 electrons, and dxy + dx²−y² − (dxz + dyz)/2 − dz² is −0.01, with z along the axis of Vzz. These counts move charge from anions to cations, so they compare only between sites with like neighbours, and to about 0.03 electron. A positive imbalance makes Vzz more positive, but uneven p orbitals, which aren't counted, often outweigh it.", "The remaining notes are on the crystal's structure and ground state.", "Without a U, the gap in r²SCAN of a compound with moments on an open d shell can be several times too narrow."]}, "run_times": {"this_property": ["r²SCAN single point with electric field gradients (14 atoms, 5×5×5 k-mesh, spin-polarised): 49 s on 4 vCPUs (AMD EPYC).", "r²SCAN single point (14 atoms, 5×5×5 k-mesh, spin-polarised): 50 s on 4 vCPUs (AMD EPYC).", "Together these used 6.6 vCPU-minutes."]}}